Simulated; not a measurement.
{"formula": "NiSi", "space_group": "Pnma", "property": "relaxed structure and ground state", "method": {"name": "r²SCAN", "program": "VASP 6.6.1", "in_general": "The crystal is relaxed with density functional theory in VASP, a plane-wave PAW code, using r²SCAN, a meta-GGA functional, with spin. DFT starts from a learned potential's guess (PET-MAD or PET-OMat) where that lies near the starting structure, and from the starting structure too where the guess goes far. A few collinear magnetic orders are tried wherever a moment survives, and the relaxation keeps the starting symmetry unless such an order lowers it. All this is at 0 K, for perfectly ordered crystals, without zero-point energy, spin–orbit coupling, a Hubbard U or long-range dispersion forces. VASP gives the energies, forces and stresses, and our own optimiser moves the atoms and the cell, with the stress corrected for the finite cutoff."}, "values": {"volume_Å3_per_atom": 11.89, "density_g_per_cm3": 6.06, "formation_energy_eV_per_atom": -0.473, "cohesive_energy_eV_per_atom": 5.12, "band_gap_eV": 0.0, "magnetic_order": "none"}, "structure": {"cell": {"a": 5.121, "b": 3.334, "c": 5.573}, "sites": [["Ni", "4c", 0.0076, 0.25, 0.1889], ["Si", "4c", 0.1789, 0.25, 0.5828]], "relaxed_in": "r²SCAN", "starting_structure": "a measured one from the Crystallography Open Database", "before_relaxation": {"space_group": "Pnma", "cell": {"a": 5.173, "b": 3.338, "c": 5.605}, "sites": [["Ni", "4c", 0.0078, 0.25, 0.1875], ["Si", "4c", 0.1787, 0.25, 0.5825]]}}, "measured": ["Measured at an unlisted temperature: a = 5.173 Å, b = 3.338 Å and c = 5.605 Å (Lord et al., Journal of Applied Crystallography, 2015; COD 2300558). The relaxed volume is 1.7% smaller. In the measured cell, the relaxed fractional coordinates put every atom within 0.01 Å of its measured place."], "notes_on_the_results": {"notes": ["Relaxed NiSi: space group Pnma, 8 atoms in the primitive cell, 11.89 Å³ per atom, 6.06 g/cm³", "Neighbours: Ni has 6 Si at 2.26 to 2.39 Å and 4 Ni (2 at 2.65 and 2 at 2.69 Å). Si has 6 Ni at 2.26 to 2.39 Å and 2 Si at 2.64 Å.", "Formation energy: −0.473 eV per atom, from ferromagnetic fcc Ni (space group Fm-3m) and Si (space group Fd-3m).", "Cohesive energy: 5.12 eV per atom, from free atoms. The elements' own are Ni 4.63, Si 4.67. These all leave out spin–orbit coupling, which usually lowers a free atom's energy more than a bound one's, and so would probably lower the crystal's cohesive energy by up to about 0.05 eV per atom.", "Magnetism: no moments. No lower state came from starting with parallel spins.", "Band gap (r²SCAN): none, so it is a metal. The density of states at the Fermi level, averaged over about 0.1 eV, is 0.25 per eV per atom."]}, "run_times": {"this_calculation": ["VASP, r²SCAN single point, 5 runs (8 atoms): from 69 s (240 k-points, light settings) to 3.7 min (480 k-points) on 4 vCPUs (Intel Xeon), summing to 11 min.", "The learned potential PET-OMat, finite-difference Hessian to precondition DFT's relaxation, 2 runs (8 atoms): 9 to 10 s each on 4 vCPUs (AMD EPYC).", "VASP, r²SCAN relaxation, 2 runs (8 atoms, 4 steps): 3.0 min (224 k-points) and 4.9 min (480 k-points) on 16 vCPUs.", "VASP, r²SCAN single point with band energies (8 atoms, 480 k-points, bands at 222 k-points): 3.4 min on 16 vCPUs (Intel Xeon).", "Together these used 3.8 vCPU-hours."]}}